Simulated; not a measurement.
{"formula": "Eu2FeH6", "space_group": "Fm-3m", "property": "band gap and magnetic moments under pressure", "method": {"name": "r²SCAN, from cells of slightly less and more volume with the shape and atoms relaxed, at 0 K", "program": "dft", "known_error": "In our tests of r²SCAN on nine mostly stiff crystals without moments, the gap's dE/d ln V was on average 1.0 eV from the measured one and its dE/dP 7 meV per GPa, though a soft crystal's error per GPa can be many times that, and those tests say nothing of a magnet's slopes."}, "notes": ["The remaining notes are on the crystal's structure and ground state.", "r²SCAN can make the volume of a compound of divalent Eu 5% too small.", "r²SCAN puts europium's filled 4f states too high, so the real gap may be much wider than r²SCAN's.", "r²SCAN can choose the wrong magnetic order, or give one to a crystal that really has none."], "caution": "Some of these results are doubtful; see the notes after them.", "values": {"gap_slope_with_pressure_meV_per_GPa": -14.0, "gap_slope_with_log_volume_eV": 0.84, "least_direct_gap_slope_with_log_volume_eV": 0.79, "log_moment_slope_with_log_volume": 0.02, "hydrostatic_bulk_modulus_GPa": 59.9}, "structure": {"cell": {"a": 7.264}, "sites": [["Eu", "8c", 0.25, 0.25, 0.25], ["Fe", "4a", 0, 0, 0], ["H", "24e", 0.2225, 0, 0]], "relaxed_in": "r²SCAN", "starting_structure": "a calculated one from the Materials Project"}, "ground_state": {"method": "r²SCAN", "program": "dft", "energy_above_hull_meV_per_atom": 0, "band_gap_eV": 0.11, "magnetic_order": "ferromagnetic"}, "notes_on_the_results": {"notes": ["With 1% less and more volume (steps of 0.01 in ln V), and the shape and atoms relaxed, in the same magnetic order, the pressure changes by +0.62 and −0.58 GPa, which is a bulk modulus of 59.9 GPa.", "The r²SCAN gap changes by −8 meV when squeezed and by +9 meV when stretched, so dE/d ln V is 0.84 eV and dE/dP is −14.0 meV per GPa.", "The least direct gap changes by −8 meV when squeezed and by +8 meV when stretched, so its dE/d ln V is 0.79 eV and its dE/dP is −13.2 meV per GPa.", "The integral of the spin density's size, which is 1.59 μB per atom, changes by −0.02% when squeezed and by +0.02% when stretched, so d ln m/d ln V is 0.02. The net moment doesn't change.", "A slope of under 1 eV in the volume is within the method's error, so even its sign is unsure."]}, "run_times": {"this_property": ["r²SCAN relaxation in a fixed cell, 3 runs (9 atoms, 432 k-points, spin-polarised): from 5 s (2 steps) to 8 s (3 steps) on 16 vCPUs (AMD EPYC), summing to 19 s.", "r²SCAN single point with band energies, 3 runs (9 atoms, 432 k-points, bands at 69 k-points, spin-polarised): 14 to 16 s each on 4 vCPUs (AMD EPYC), summing to 45 s.", "Together these used 8.1 vCPU-minutes."]}}